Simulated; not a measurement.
{"formula": "TiNbO4", "space_group": "P2_1/c", "property": "effective masses", "method": {"name": "r²SCAN+U without spin–orbit coupling or phonons, as the bare bands' conductivity masses, averaged over each edge's carriers at 300 K", "program": "The DFT code and BoltzTraP2 26.3.1"}, "notes": ["A carrier's mass is the harmonic mean over directions.", "The distance to the next band is the least at one k-point, among the states within 0.1 eV of the edge.", "The moments are held in their order, which a real crystal may have lost at 300 K. Another order, even of nearly the same energy, can halve or double a heavy mass.", "Values are capped at 50 mₑ. A heavier mass is only rough, and the interpolation's noise can make it far too light.", "These masses can depend strongly on the U, and with the same U two codes differed by a quarter in one of our tests. Real carriers in such a crystal may hop as small polarons, which are left out.", "The remaining notes are on the crystal's structure and ground state.", "r²SCAN+U can choose the wrong magnetic order, or give one to a crystal that really has none.", "A U can give moments to a compound with one d electron that really has none, as it does the metal SrVO₃, and VO₂, whose ions really pair."], "caution": "Some of these results are doubtful; see the notes after them.", "structure": {"cell": {"a": 5.616, "b": 4.728, "c": 5.652, "beta": 114.12}, "sites": [["Ti", "2a", 0, 0, 0], ["Nb", "2d", 0.5, 0, 0.5], ["O", "4e", 0.162, 0.1981, 0.3648], ["O", "4e", 0.3574, 0.7073, 0.665]], "relaxed_in": "r²SCAN+U (U = 1.4 eV on Ti)", "starting_structure": "a calculated one from the Alexandria database"}, "values": {"electron_mass_mₑ": 0.9, "electron_masses_by_direction_mₑ": {"along c": 0.45, "along b": 0.94, "normal to the bc plane": "over 50"}, "electron_density_of_states_mass_mₑ": 2.0, "effective_density_of_conduction_states_at_300_K_per_cm3": 7.2e+19, "distance_to_the_next_conduction_band_of_its_spin_eV": 0.0, "hole_mass_mₑ": 5.9, "hole_masses_by_direction_mₑ": {"at 2° from c": 4.0, "along b": 4.1, "at 2° from the normal to the bc plane": "over 50"}, "hole_density_of_states_mass_mₑ": 15, "effective_density_of_valence_states_at_300_K_per_cm3": 1.5e+21, "distance_to_the_next_valence_band_of_its_spin_eV": 0.0}, "ground_state": {"method": "r²SCAN+U", "program": "dft", "energy_above_hull_meV_per_atom": 6, "magnetic_order": "antiferromagnetic"}, "notes_on_the_results": {"notes": ["Electrons: 0.45 mₑ along c, 0.94 along b and 58 normal to the bc plane, with a harmonic mean of 0.90. Their density-of-states mass, with all bands and valleys, is 2.01 mₑ. At the edge's own wavevector, the next band of its spin lies 0.04 eV higher. Among the states within 0.1 eV of the edge, that vertical distance falls to zero.", "Holes: 3.96 mₑ at 2° from c, 4.14 along b and 77 at 2° from the normal to the bc plane, with a harmonic mean of 5.92. Their density-of-states mass, with all bands and valleys, is 15.2 mₑ. At the edge's own wavevector, the next band of its spin lies 0.08 eV lower. Among the states within 0.1 eV of the edge, that vertical distance falls to zero.", "The gap of these bands, 0.27 eV, is well under HSE06's, 0.98, but HSE06 can overstate the gaps of such compounds, so either may be the nearer.", "The real crystal may be a metal, without these band edges.", "The magnetic cell is twice as large as the crystal's primitive cell. That folds the bands, so the next band can be the same one, brought from another wavevector.", "The remaining notes are on the crystal's structure and ground state.", "The crystal lies 6 meV per atom above another structure of this formula, one from Alexandria in space group C2/m."], "on_the_method": {"known_error": "We have no test on magnets or on bands as narrow as its holes', whose masses depend strongly on the functional and the U, and whose real carriers often hop as small polarons."}}, "run_times": {"this_property": ["r²SCAN+U single point with band energies, 7 runs (24 atoms, 128 k-points, spin-polarised): from 19 s (bands at 1 k-point) to 76 s (bands at 287 k-points) on 16 vCPUs (AMD EPYC), summing to 5.3 min.", "BoltzTraP2, band interpolation and Boltzmann transport (24 atoms, 10 bands, 586 irreducible k-points): 26 s on 4 vCPUs (AMD EPYC).", "Together these used 87 vCPU-minutes."]}}